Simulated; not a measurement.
{"formula": "Ba4SrInGa5", "space_group": "P-6m2", "property": "orbital make-up of the electronic states", "method": {"name": "r²SCAN, with Löwdin's projections of the states", "program": "our DFT code", "known_error": "In our tests on 61 crystals, our DFT code and VASP agreed within 0.05 eV on a centre and 1 point on a share nine times in ten, but another choice of orbitals often changes a share by 10 to 60% of itself, and typically moves a centre by 0.1 eV, or by 0.3 for an early metal's d and 0.7 for a metal's p."}, "notes": ["Our DFT code projects the states on free atoms' orbitals, made orthogonal by Löwdin's method, and our own script averages over energy, so counts and shares are approximate.", "A shell's centre is the mean energy of the middle 80% of its filled states, over all its element's atoms, and its marks are the means around their 10% and 90% points. Its count includes its share of the bonds, so a formally empty shell has one too.", "Energies are from the Fermi level, and states are counted down to −17 eV. A shell may have gaps between its marks, so its centre is a mean and needn't be a level. Weight in a distant band can pull a mark far out, and the centre too.", "Densities of states are of both spins, and are converged to about 5%, except beside narrow peaks and in dips. Those at the Fermi level are averaged over about 0.1 eV, so beside a steep edge they take in its tail.", "The rest of the states lies in shells that aren't named, such as most elements' outer s, or in no orbital, as between the atoms. Most metals' empty p shells aren't projected on, so their neighbours' counts and shares take in part of that weight.", "The empty d shells of Ba and Sr are projected on for the shares, and not for the counts.", "The d shells of Ba and Sr are wide enough to take in part of the neighbours' states, so their weight at the Fermi level can be too high.", "These states are calculated without spin–orbit coupling, which would split Ba 5p and In 5p."], "values": {"filled_shells": {"Ba 5p": {"electrons_per_atom": 5.9, "centre_eV": -14.3, "lower_mark_eV": -14.7, "upper_mark_eV": -13.7}, "In 5s": {"electrons_per_atom": 1.6, "centre_eV": -4.79, "lower_mark_eV": -5.0, "upper_mark_eV": -4.2}, "In 5p": {"electrons_per_atom": 3.6, "centre_eV": -0.62, "lower_mark_eV": -1.6, "upper_mark_eV": -0.2}, "Ga 4s": {"electrons_per_atom": 1.2, "centre_eV": -6.11, "lower_mark_eV": -9.1, "upper_mark_eV": -2.7}, "Ga 4p": {"electrons_per_atom": 2.5, "centre_eV": -2.6, "lower_mark_eV": -8.2, "upper_mark_eV": -0.6}}, "states_at_the_fermi_level_per_eV_per_atom": 0.45, "mean_states_per_eV_per_atom_in_ranges_from_the_fermi_level": {"−1.5 to 0 eV": 0.65, "−0.3 to 0 eV": 0.5, "0 to 0.3 eV": 0.51, "0 to 1.5 eV": 0.59}, "shares_at_the_fermi_level_percent": {"Ga 4p": 36, "Ba 5d": 32, "In 5p": 15, "Sr 4d": 9, "Ga 4s": 2, "the rest": 6}, "states_at_the_fermi_level_per_eV_per_atom_of_its_element": {"Ba 5d": 0.4, "Sr 4d": 0.45, "In 5s": 0.014, "In 5p": 0.75, "Ga 4s": 0.016, "Ga 4p": 0.36}}, "structure": {"cell": {"a": 6.094, "c": 10.704}, "sites": [["Ba", "2g", 0, 0, 0.332], ["Ba", "2h", "1/3", "2/3", 0.2], ["Sr", "1e", "2/3", "1/3", 0], ["In", "1a", 0, 0, 0], ["Ga", "2i", "2/3", "1/3", 0.3404], ["Ga", "3k", 0.4766, 0.5234, 0.5]], "relaxed_in": "r²SCAN", "starting_structure": "a calculated one from the Open Quantum Materials Database"}, "ground_state": {"method": "r²SCAN", "program": "our DFT code", "energy_above_hull_meV_per_atom": 18, "magnetic_order": "none"}, "notes_on_the_results": {"notes": ["Within 1.5 eV of the Fermi level the density of states, per eV and atom and averaged over about 0.1 eV, is highest (1.14) at +1.00 eV. Within 1.5 eV of the Fermi level it is lowest (0.12) at +0.45 eV."]}, "run_times": {"this_property": ["Our DFT code, r²SCAN single point with density of states, 2 runs (11 atoms, 196 k-points, 1,014-point k-mesh for the density of states): 36 to 41 s each on 16 vCPUs (AMD EPYC).", "Of these, the runs added for the analysis of the shells (methods run: r²SCAN) used 9.6 vCPU-minutes.", "Of these, the runs added for the analysis of the Fermi level (methods run: r²SCAN) used 11 vCPU-minutes.", "A calculation may also rest on runs that weren't added for it."]}}